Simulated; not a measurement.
{"formula": "GaAs", "space_group": "F-43m", "property": "point defect", "of": {"defect": "interstitial F"}, "method": {"name": "HSE06 supercell at one k-point, with the atoms relaxed from where r²SCAN left them after a search in PBEsol, and corrected for its size, with r²SCAN's changes of energy in a larger supercell of 128 atoms", "program": "VASP 6.6.1, with our DFT code for the band gap and the permittivities, our DFT code for the step to the valence-band top, and pydefect 0.10.1 for the correction", "known_error": "This sort of defect wasn't checked systematically, but donors' levels deeper than 0.1 eV were 0.3 eV from measured ones on average, and anion vacancies' 0.5 eV; those tests had no larger supercell and no relaxation in the hybrid. This method failed a later check on impurities of many sorts, though it would have passed without the cases in Ge. It missed 11 of 52 measured levels, and we allowed at most a fifth. With each missed one put at a band edge, it was off by 17% of the gap on average, and a guess of mid-gap by 24%. That leaves out 54 more, which it hadn't settled or hadn't been run for. Of the 33 in hosts other than Ge it missed 2, and was off by 9%, against that guess's 24%. Any check of this hybrid's levels against measurement, here or in the notes, used r²SCAN's step from the supercell's highest filled level to the valence-band top. None was repeated with the hybrid's own step, which is used here. That step is calculated in our DFT code, and is taken to be the same in VASP."}, "notes": ["Charges from +1 to −1 were calculated, in a supercell of 54 atoms whose images lie 12.0 Å apart. There, at one mean-value k-point, away from Γ, VASP relaxed eleven defect structures with PBEsol, and then, with r²SCAN, the best at each charge that the defect held. A relaxation stops, often at its first step in the second functional, once it is predicted to gain under 4 meV more in the first or 8 meV in the second, and that gain is counted. One that runs out of steps may have up to 50 meV left. The size correction (after Kumagai and Oba) uses a static permittivity of 13.6.", "Only its likeliest places were calculated, so a lower one may have been missed. Only the nearest neighbours are listed, so longer bonds may be left out."], "caution": "Some of these results are doubtful; see the notes after them.", "values": {"host_band_gap_eV": 1.35, "stable_charges": [1, -1], "transition_levels": [{"charges": "+1/-1", "above_valence_band_eV": 0.16, "below_conduction_band_eV": 1.19}]}, "structure": {"cell": {"a": 5.666}, "sites": [["Ga", "4a", 0, 0, 0], ["As", "4c", 0.25, 0.25, 0.25]], "relaxed_in": "r²SCAN", "starting_structure": "a measured one from the Crystallography Open Database"}, "ground_state": {"method": "r²SCAN", "program": "our DFT code", "energy_above_hull_meV_per_atom": 0, "magnetic_order": "none"}, "notes_on_the_results": {"notes": ["VASP then relaxed the perfect cell and three of the defect's structures in HSE06, on the same lattice. The perfect cell's atoms hardly moved. The valence-band top is the perfect cell's highest level, moved by HSE06's own step from its k-point to the true top, and the gap of 1.4 eV is HSE06's by our DFT code. The step from the perfect cell's highest filled level to the valence-band top is 0.21 eV, by two HSE06 runs in our DFT code on r²SCAN's structures: the perfect supercell at its one k-point, and the crystal's own cell on a k-mesh. Having only one k-point shifts that level, usually downwards through the exact exchange, and counting the step from it cancels that error.", "With r²SCAN, VASP also relaxed the states that are stable or nearly so in a larger supercell, of 128 atoms whose images lie 16.0 Å apart, and corrected them likewise. That changed their energies by +0.36 eV at +1, +0.07 eV at 0 and −0.04 eV at −1. HSE06 wasn't run in that cell, and its energies at those charges are given the same changes. A still larger cell might move a level by up to as much again, either way.", "As the Fermi level rises through the gap, the defect's charge goes from +1 to −1. (+1/−1) lies 0.16 eV above the valence-band top and 1.19 eV below the conduction-band bottom. It takes more than one electron at once (negative U), and there the charge 0 lies 0.13 eV higher by a hydrogen-like estimate.", "Counting from the valence-band top, the study from r²SCAN's energies, in the same gap, has (+1/−1) at 0.06 eV.", "At a charge of −1, it has 4 Ga at 2.24 to 2.38 Å. At a charge of +1, it has 1 As at 1.89 Å and 1 Ga at 1.93 Å.", "The defect's own relaxation in HSE06 gained 0.04 eV at +1, 0.01 eV at 0 and 0.00 eV at −1.", "The functionals r²SCAN, HSE06 and DD-RSH-CAM agree that this defect can turn positive (a donor level) or negative (an acceptor level), and that it is stable at a charge of +1 and −1. A level counts here however deep it is, and needn't dope the crystal. Further charges may be stable in r²SCAN. The one level that can be compared is (+1/−1): r²SCAN, HSE06 and DD-RSH-CAM put it 4%, 12% and 16% of the way up their gaps, and differ by 12% of the gap. These results aren't independent: each hybrid starts from r²SCAN's structures and spins and tries no other charge, and r²SCAN takes HSE06's band edges. In this comparison HSE06's valence-band top rests on its own step from the supercell's k-point, and DD-RSH-CAM's on r²SCAN's, which can by itself part their levels.", "The remaining notes are on the crystal's structure and ground state.", "At its size, the gap in r²SCAN is typically 20 to 40% too narrow, by our tests, and can be under half the real one."]}, "run_times": {"this_property": ["Our DFT code, r²SCAN single point (2 atoms, 6×6×6 k-mesh): 3 s on 4 vCPUs (AMD EPYC).", "Our DFT code, HSE06 single point with band energies (2 atoms, 7×7×7 k-mesh, bands at 1 k-point): 8 s on 16 vCPUs (AMD EPYC).", "Our DFT code, r²SCAN single point with band energies (2 atoms, 7×7×7 k-mesh, bands at 4 k-points): 4 s on 4 vCPUs (AMD EPYC).", "Our DFT code, r²SCAN DFPT Γ-point phonons, permittivity and Born charges with their ground state (2 atoms, 8×8×8 k-mesh, further k-points of its own for the field's response): 16 s on 4 vCPUs (Intel Xeon).", "pydefect, finite-size charge corrections, 15 runs: 2 to 3 s each on 4 vCPUs (AMD EPYC), summing to 34 s.", "Our DFT code, HSE06 single point of the perfect supercell for the step to the valence-band top (54 atoms, 1 k-point): 38 s on 16 vCPUs (Intel Xeon).", "Our DFT code, HSE06 single point with band edges for the step to the valence-band top (2 atoms, 576 k-points): 17 s on 16 vCPUs (Intel Xeon).", "Its runs, timed or not, include those on the perfect crystal, and the semilocal search for the defect's structures."]}}